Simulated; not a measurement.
{"formula": "C8H17Cl4N3O4Sn", "space_group": "Ima2", "property": "Mössbauer parameters", "of": {"nucleus": "119Sn"}, "method": {"name": "r²SCAN+rVV10", "program": "dft", "known_error": "In our tests its isomer shifts missed 27 measured ones by 0.12 mm/s on average, and its splittings were typically a quarter off, and too large for tin(II)."}, "notes": ["The parameters are for atoms at rest. Velocities are for the γ ray of 23.87 keV. The splitting has the sign of eQVzz, for the excited level's tabulated quadrupole moment Q of −132 mb (Stone, IAEA, INDC(NDS)-0833, 2021).", "The isomer shift is against CaSnO₃ or SnO₂, from the density at the nucleus by a straight line that is fitted to the measured shifts of 27 sites. How well it ranks similar crystals hasn't been tested.", "Spin–orbit coupling is left out, which can move the gradients at and beside Sn. In our tests it moved some heavy elements' by next to nothing, and Bi's in Bi₂Se₃ by over half.", "The remaining notes are on the crystal's structure and ground state.", "In a crystal of molecules, the gap in r²SCAN+rVV10 was typically 35 to 45% narrower than by G₀W₀ in our tests."], "values": {"sites": {"Sn": {"isomer_shift_mm_per_s": 0.52, "quadrupole_splitting_mm_per_s": 0.2, "Vzz_1e21_V_per_m2": -2.34, "asymmetry": 0.51, "Vzz_axis": "at 64° to its shortest bond (to O)"}}}, "structure": {"cell": {"a": 13.884, "b": 9.837, "c": 11.836}, "sites": [["N", "4b", 0.25, 0.0985, 0], ["N", "8c", 0.0731, 0.6025, 0.0566], ["H", "4b", 0.25, 0.2013, 0.0178], ["H", "8c", 0.0454, 0.1421, 0.4526], ["H", "8c", 0.0456, 0.1424, 0.6605], ["H", "8c", 0.0598, 0.5949, 0.2347], ["H", "8c", 0.0604, 0.5945, 0.8795], ["H", "8c", 0.0948, 0.703, 0.057], ["H", "8c", 0.1051, 0.137, 0.9593], ["H", "8c", 0.1358, 0.5429, 0.0573], ["H", "8c", 0.1713, 0.0628, 0.8486], ["Sn", "4b", 0.25, 0.513, 0.6659], ["C", "8c", 0.016, 0.5734, 0.1604], ["C", "8c", 0.016, 0.5732, 0.953], ["C", "8c", 0.1192, 0.5748, 0.4758], ["C", "8c", 0.1606, 0.0618, 0.94], ["O", "8c", 0.0588, 0.6315, 0.4175], ["O", "8c", 0.1487, 0.6253, 0.5715], ["Cl", "4b", 0.25, 0.0878, 0.5768], ["Cl", "4b", 0.25, 0.6855, 0.8066], ["Cl", "8c", 0.1221, 0.1268, 0.2347]], "relaxed_in": "r²SCAN+rVV10", "starting_structure": "a measured one from the Crystallography Open Database"}, "ground_state": {"method": "r²SCAN+rVV10", "program": "dft", "energy_above_hull_meV_per_atom": 160, "magnetic_order": "none"}, "notes_on_the_results": {"notes": ["By Löwdin's projections, Sn's valence shell holds 0.97 s and 1.62 p electrons, of which the p orbital along the axis of Vzz holds 0.55 electrons, and the two across it 0.53 each on average. These counts move charge from anions to cations, so they compare only between sites with like neighbours, and to about 0.03 electron. In our tests an imbalance of under 0.2 electron followed the gradient poorly. In a few test crystals an s electron was worth about +3.6 mm/s of shift, and a p electron −0.4."]}, "run_times": {"this_property": ["r²SCAN+rVV10 single point with electric field gradients (74 atoms, 48 k-points): 28 s on 16 vCPUs (AMD EPYC).", "r²SCAN+rVV10 single point (74 atoms, 48 k-points): 37 s on 16 vCPUs (AMD EPYC).", "Together these used 17 vCPU-minutes."]}}